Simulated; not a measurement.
{"series": "Capture at the (0/-1) level of v_Zn in wurtzite ZnO, alone and with a neighbouring defect", "what_changes": "the neighbour", "about": "These values are gathered from the members' own records, and the series may have further members that aren't given here. A pair of members is compared in the methods that have both. The methods disagree on it if two put it in opposite orders, each by more than any stated margin, and it's otherwise too close to tell if one is within that margin. Signs are counted likewise. A percentage is null where the mean size is within the margin. Agreement between methods doesn't show that they're right.", "quantities": [{"quantity": "the level above the valence band, in eV", "methods_and_checks": ["DFT, in supercells of 120 to 224 sites, with the screened hybrid HSE06, r²SCAN with 1/ε∞ of exact exchange (DD-r²SCAN), the middle-range hybrid HISS and plain r²SCAN. Each has its own band edges and its own curves, along the line between the two charges' minima. A small v is a vacancy. HSE06's levels passed their lab check, missing 55 measured ones, mostly in Si, Ge and GaN, by 0.13 eV on average (10% of the gap), while HISS's and r²SCAN's failed it. HSE06's differences within a host missed by 0.14 eV, nearly their own mean size, its only three in oxides were about 0.4 eV too shallow, and no gate oxide or silicon nitride was checked."], "members": [{"member": "v_Zn", "note": "Its own record has further notes.", "HSE06": 0.75, "DD-r²SCAN": 1.26, "HISS": 1.27, "r²SCAN": 0.2}, {"member": "v_Zn–v_Zn", "HSE06": 0.83, "DD-r²SCAN": 1.34, "HISS": 1.36, "r²SCAN": 0.32}, {"member": "v_Zn–H_i", "DD-r²SCAN": 1.17, "HISS": 1.18}, {"member": "F_O–v_Zn", "HSE06": 0.77, "DD-r²SCAN": 1.27, "HISS": 1.28, "r²SCAN": 0.27}, {"member": "Na_Zn–v_Zn", "note": "-1 is never the stable charge.", "HSE06": 1.24, "DD-r²SCAN": 1.66, "HISS": 1.68, "r²SCAN": 0.27}, {"member": "Mg_Zn–v_Zn", "note": "Its own record has further notes.", "HSE06": 0.75, "DD-r²SCAN": 1.25, "HISS": 1.26}, {"member": "Al_Zn–v_Zn", "HSE06": 0.78, "DD-r²SCAN": 1.3, "HISS": 1.31}, {"member": "S_O–v_Zn", "note": "-1 is never the stable charge. Its own record has further notes. In S_O–v_Zn(0), S has left its site.", "HSE06": 1.89, "DD-r²SCAN": 2.14, "HISS": 2.37, "r²SCAN": 0.53}, {"member": "Cu_Zn–v_Zn", "note": "Its own record has further notes.", "HSE06": 0.77, "DD-r²SCAN": 1.27}, {"member": "Ga_Zn–v_Zn", "HSE06": 0.8, "DD-r²SCAN": 1.31, "HISS": 1.33}, {"member": "Ag_Zn–v_Zn", "note": "Its own record has further notes.", "DD-r²SCAN": 1.24, "HISS": 1.24, "r²SCAN": 0.14}, {"member": "In_Zn–v_Zn", "HSE06": 0.81, "DD-r²SCAN": 1.32, "HISS": 1.34, "r²SCAN": 0.27}]}, {"quantity": "the mean of the two charges' relaxation energies, in eV", "methods_and_checks": ["DFT, in supercells of 120 to 224 sites, with the screened hybrid HSE06, r²SCAN with 1/ε∞ of exact exchange (DD-r²SCAN), the middle-range hybrid HISS and plain r²SCAN. Each has its own band edges and its own curves, along the line between the two charges' minima. A small v is a vacancy. These missed their lab check: 20 in HSE06, mostly in GaN, were too large by 0.17 eV on average (53% of their mean), as an offset and not a factor, though changes within a host were good to 28%."], "members": [{"member": "v_Zn", "note": "Its own record has further notes.", "HSE06": 0.63, "DD-r²SCAN": 0.85, "HISS": 1.0}, {"member": "v_Zn–v_Zn", "note": "HSE06's and DD-r²SCAN's rest on an extended curve.", "HSE06": 0.79, "DD-r²SCAN": 0.9, "HISS": 1.01}, {"member": "v_Zn–H_i", "note": "HSE06's rests on an extended curve.", "HSE06": 0.71, "DD-r²SCAN": 0.86, "HISS": 1.01}, {"member": "F_O–v_Zn", "HSE06": 0.7, "DD-r²SCAN": 0.86, "HISS": 1.0, "r²SCAN": 0.27}, {"member": "Na_Zn–v_Zn", "note": "-1 is never the stable charge. HSE06's and r²SCAN's rest on an extended curve.", "HSE06": 1.44, "DD-r²SCAN": 1.41, "HISS": 1.65}, {"member": "Mg_Zn–v_Zn", "note": "Its own record has further notes.", "HSE06": 0.64, "DD-r²SCAN": 0.85, "HISS": 1.01}, {"member": "Al_Zn–v_Zn", "DD-r²SCAN": 0.88, "HISS": 1.01, "r²SCAN": 0.27}, {"member": "S_O–v_Zn", "note": "-1 is never the stable charge. Its own record has further notes. In S_O–v_Zn(0), S has left its site. HSE06's, DD-r²SCAN's, HISS's and r²SCAN's rest on an extended curve.", "HSE06": 1.98, "DD-r²SCAN": 2.19, "HISS": 2.55, "r²SCAN": 1.39}, {"member": "Cu_Zn–v_Zn", "note": "Its own record has further notes.", "HSE06": 0.72, "DD-r²SCAN": 0.88}, {"member": "Ga_Zn–v_Zn", "HSE06": 0.71, "DD-r²SCAN": 0.87, "HISS": 1.0, "r²SCAN": 0.27}, {"member": "Ag_Zn–v_Zn", "note": "Its own record has further notes.", "HSE06": 0.76, "DD-r²SCAN": 0.89, "HISS": 1.01}, {"member": "In_Zn–v_Zn", "HSE06": 0.72, "DD-r²SCAN": 0.87, "HISS": 1.0}]}, {"quantity": "the classical barrier to capturing an electron, in eV, where the level is in the gap and the curves give one under 2.5", "methods_and_checks": ["DFT, in supercells of 120 to 224 sites, with the screened hybrid HSE06, r²SCAN with 1/ε∞ of exact exchange (DD-r²SCAN), the middle-range hybrid HISS and plain r²SCAN. Each has its own band edges and its own curves, along the line between the two charges' minima. A small v is a vacancy. These missed their lab check: half of 16 in HSE06 were 0.12 to 2.3 eV where the measured activation energy is under 0.09, so a high one doesn't show that the real capture is slow."], "members": [{"member": "v_Zn", "note": "Its own record has further notes. HSE06's is 0.4 to 0.6, by where the extension begins. DD-r²SCAN's, HISS's and r²SCAN's rest on an extended curve. In HSE06 the range of the electron's barrier includes an extension from a point at which two orbitals seem to mix, which tends to be too high."}, {"member": "v_Zn–v_Zn", "note": "DD-r²SCAN's rests on an extended curve."}, {"member": "v_Zn–H_i"}, {"member": "F_O–v_Zn"}, {"member": "Na_Zn–v_Zn", "note": "-1 is never the stable charge.", "HSE06": 0.01, "DD-r²SCAN": 0.0, "HISS": 0.0, "r²SCAN": 0.01}, {"member": "Mg_Zn–v_Zn", "note": "Its own record has further notes. HSE06's is 0.3 to 0.6, by where the extension begins. DD-r²SCAN's, HISS's and r²SCAN's rest on an extended curve. In HSE06 the range of the electron's barrier includes an extension from a point at which two orbitals seem to mix, which tends to be too high."}, {"member": "Al_Zn–v_Zn"}, {"member": "S_O–v_Zn", "note": "-1 is never the stable charge. Its own record has further notes. In S_O–v_Zn(0), S has left its site."}, {"member": "Cu_Zn–v_Zn", "note": "Its own record has further notes. HSE06's and DD-r²SCAN's rest on an extended curve."}, {"member": "Ga_Zn–v_Zn"}, {"member": "Ag_Zn–v_Zn", "note": "Its own record has further notes. r²SCAN's rests on an extended curve."}, {"member": "In_Zn–v_Zn"}]}, {"quantity": "the classical barrier to capturing a hole, in eV, where the level is in the gap and the curves give one under 2.5", "methods_and_checks": ["DFT, in supercells of 120 to 224 sites, with the screened hybrid HSE06, r²SCAN with 1/ε∞ of exact exchange (DD-r²SCAN), the middle-range hybrid HISS and plain r²SCAN. Each has its own band edges and its own curves, along the line between the two charges' minima. A small v is a vacancy. These missed their lab check: half of 16 in HSE06 were 0.12 to 2.3 eV where the measured activation energy is under 0.09, so a high one doesn't show that the real capture is slow."], "members": [{"member": "v_Zn", "note": "Its own record has further notes. HSE06's and HISS's rest on an extended curve.", "HSE06": 0.04, "HISS": 0.05, "r²SCAN": 0.0}, {"member": "v_Zn–v_Zn", "note": "HSE06's, DD-r²SCAN's, HISS's and r²SCAN's rest on an extended curve.", "HSE06": 0.01, "HISS": 0.06, "r²SCAN": 0.0}, {"member": "v_Zn–H_i", "note": "HSE06's, DD-r²SCAN's and HISS's rest on an extended curve.", "HSE06": 0.01, "DD-r²SCAN": 0.06, "HISS": 0.02, "r²SCAN": 0.0}, {"member": "F_O–v_Zn", "note": "HSE06's, DD-r²SCAN's and HISS's rest on an extended curve.", "HSE06": 0.04, "DD-r²SCAN": 0.09, "HISS": 0.05, "r²SCAN": 0.0}, {"member": "Na_Zn–v_Zn", "note": "-1 is never the stable charge. HSE06's, DD-r²SCAN's, HISS's and r²SCAN's rest on an extended curve.", "HSE06": 0.0, "DD-r²SCAN": 0.01, "HISS": 0.0, "r²SCAN": 0.04}, {"member": "Mg_Zn–v_Zn", "note": "Its own record has further notes. HSE06's, DD-r²SCAN's and HISS's rest on an extended curve.", "HSE06": 0.04, "DD-r²SCAN": 0.09, "HISS": 0.04, "r²SCAN": 0.0}, {"member": "Al_Zn–v_Zn", "note": "HSE06's and HISS's rest on an extended curve.", "HSE06": 0.04, "HISS": 0.05, "r²SCAN": 0.0}, {"member": "S_O–v_Zn", "note": "-1 is never the stable charge. Its own record has further notes. In S_O–v_Zn(0), S has left its site. r²SCAN's rests on an extended curve.", "HSE06": 0.0, "DD-r²SCAN": 0.03, "HISS": 0.03, "r²SCAN": 0.01}, {"member": "Cu_Zn–v_Zn", "note": "Its own record has further notes. HSE06's and DD-r²SCAN's rest on an extended curve.", "HSE06": 0.01, "DD-r²SCAN": 0.08, "r²SCAN": 0.0}, {"member": "Ga_Zn–v_Zn", "note": "HSE06's, HISS's and r²SCAN's rest on an extended curve.", "HSE06": 0.05, "HISS": 0.06, "r²SCAN": 0.0}, {"member": "Ag_Zn–v_Zn", "note": "Its own record has further notes. HSE06's, DD-r²SCAN's and HISS's rest on an extended curve.", "HSE06": 0.0, "DD-r²SCAN": 0.08, "HISS": 0.03, "r²SCAN": 0.01}, {"member": "In_Zn–v_Zn", "note": "HSE06's, DD-r²SCAN's and HISS's rest on an extended curve.", "HSE06": 0.06, "HISS": 0.06, "r²SCAN": 0.0}]}]}